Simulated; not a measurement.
{"formula": "Mg14ZrGa", "space_group": "Amm2", "property": "relaxed structure and formation energy", "method": {"name": "r²SCAN", "program": "dft", "known_error": "On alloys and other crystals with few anions or none in our tests, it missed measured formation enthalpies by 0.05 eV per atom and volumes by 1.5% on average. Its competing phases and elements may have used any of our builds. Put on one zero, their energies agreed within 0.13 meV per atom in nine of ten, but about one magnetic run in fifty ended in another state."}, "notes": ["A learned potential took the relaxation's first steps, and DFT finished it. No distortion of lower symmetry was looked for, except any that an order of spins or orbitals brings, so the crystal may be unstable against one.", "The hull is built from a list of measured and predicted phases of these elements, in the same method. Most of those were relaxed by a learned potential and then loosely by DFT, which in a few left the potential's cell as it was.", "In our tests the cohesive energies of 22 transition metals missed by 0.4 eV per atom on average, and a compound carries its elements' errors in proportion.", "The states at the Fermi level are averaged over about 0.1 eV.", "A label such as Mg1 counts that element's sites, in the structure's order.", "The formation energy is relative to hcp Mg, ω-Zr (lower in r²SCAN than its usual form) and α-Ga.", "The relaxed crystal is itself among the listed phases, one from the Materials Project."], "caution": "Some of these results are doubtful; see the notes after them.", "structure": {"cell": {"a": 10.19, "b": 6.161, "c": 11.121}, "sites": [["Mg", "2a", 0, 0, 0.0009], ["Mg", "2a", 0, 0, 0.5], ["Mg", "4c", 0.248, 0, 0.6616], ["Mg", "4c", 0.2612, 0, 0.1575], ["Mg", "4d", 0, 0.2472, 0.25], ["Mg", "4e", 0.5, 0.2463, 0.756], ["Mg", "8f", 0.253, 0.2473, 0.4138], ["Zr", "2b", 0.5, 0, 0.5065], ["Ga", "2b", 0.5, 0, 0.9959]], "relaxed_in": "r²SCAN", "before_relaxation": {"source": "a calculated one from the Alexandria database", "space_group": "Amm2", "cell": {"a": 10.3, "b": 6.201, "c": 11.082}, "sites": [["Mg", "2a", 0, 0, 0], ["Mg", "2a", 0, 0, 0.4994], ["Mg", "4c", 0.2504, 0, 0.6621], ["Mg", "4c", 0.26, 0, 0.1603], ["Mg", "4d", 0, 0.2484, 0.2498], ["Mg", "4e", 0.5, 0.2457, 0.7542], ["Mg", "8f", 0.2539, 0.2473, 0.4156], ["Zr", "2b", 0.5, 0, 0.5044], ["Ga", "2b", 0.5, 0, 0.9975]]}}, "values": {"formation_energy_eV_per_atom": -0.015, "energy_above_hull_meV_per_atom": 76, "cohesive_energy_eV_per_atom": 2.04, "band_gap_eV": 0.0, "states_at_fermi_level_per_eV_per_atom": 0.46, "unenhanced_sommerfeld_coefficient_mJ_per_K2_per_mol_of_atoms": 1.08, "density_g_per_cm3": 2.38, "volume_Å3_per_atom": 21.82, "magnetic_order": "none", "dimensions_of_bonding": 3, "is_polar": true, "nearest_neighbours_Å": {"Mg–Ga": 3.02, "Mg–Mg": 3.04, "Zr–Ga": 3.08}, "neighbours": {"Mg1, Mg2 and Mg5": "12 Mg at 3.05 to 3.24 Å [anticuboctahedron]", "Mg3": "11 Mg at 3.08 to 3.21 Å and 1 Zr at 3.09 Å [anticuboctahedron]", "Mg4": "1 Ga at 3.02 Å and 11 Mg at 3.08 to 3.24 Å [anticuboctahedron]", "Mg6": "8 Mg at 3.04 to 3.16 Å, 2 Ga at 3.07 and 3.29 Å and 2 Zr at 3.16 and 3.20 Å [anticuboctahedron]", "Mg7": "10 Mg at 3.05 to 3.23 Å, 1 Ga at 3.10 Å and 1 Zr at 3.12 Å [anticuboctahedron]", "Zr": "2 Ga at 3.08 Å and 10 Mg at 3.09 to 3.20 Å [anticuboctahedron]", "Ga": "10 Mg at 3.02 to 3.29 Å and 2 Zr at 3.08 Å [anticuboctahedron]"}, "lowest_mixture_of_other_formulas": [{"formula": "Mg", "share_of_atoms": 0.875}, {"formula": "ZrGa", "space_group": "I4_1/amd", "share_of_atoms": 0.125, "formation_energy_eV_per_atom": -0.724, "structure_is_from": "the Materials Project"}], "energy_above_that_mixture_meV_per_atom": 76}, "notes_on_the_results": {"notes": ["Learned potentials relaxed some other structures of this formula and put them higher, and DFT didn't calculate them, so one may still be lower. The nearest is in space group P-6m2, and is estimated to lie about 15 meV per atom higher.", "No lower state came from starting with parallel or opposed spins."]}, "run_times": {"relaxation_and_ground_state": ["The learned potential PET-MAD, first guess at the structure, which DFT may not use (16 atoms): 23 s on 4 vCPUs (AMD EPYC).", "r²SCAN single point, 4 runs (16 atoms): from 16 s (96 k-points, light settings) to 28 s (144 k-points, light settings) on 4 vCPUs (AMD EPYC), summing to 89 s.", "r²SCAN single point, 8 runs: from 12 s (16 atoms, 108 k-points, spin-polarised, light settings) to 35 s (32 atoms, 72 k-points, spin-polarised, light settings) on 16 vCPUs (AMD EPYC), summing to 3.0 min.", "r²SCAN relaxation (16 atoms, 120 k-points, 5 steps): 11 s on 16 vCPUs (AMD EPYC).", "r²SCAN single point with band energies (16 atoms, 128 k-points, bands at 134 k-points): 24 s on 16 vCPUs (AMD EPYC).", "Together these used 65 vCPU-minutes."]}}